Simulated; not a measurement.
{"formula": "KTl2PuBr6", "space_group": "P2_1/c", "property": "Bader charges", "method": {"name": "r²SCAN+U (U = 1 eV on Pu), with Bader's analysis of the density", "program": "our DFT code", "known_error": "In our tests on over 100 crystals, our DFT code's and VASP's mean charges of an element differed by 0.01 e in the median, and by about 0.3 e at most, in perchlorates, where our DFT code's match a calculation with all the electrons."}, "notes": ["A Bader charge is not an oxidation state: in a salt it's usually smaller, and in an alloy it also counts how the atoms share the space.", "Our own script averages the atoms' charges, and gives any maximum of the density on a bond between two like atoms of a non-metal or metalloid to those atoms.", "The values leave out spin–orbit coupling.", "The remaining notes are on the crystal's structure and ground state.", "With spin–orbit coupling a gap in r²SCAN+U is usually too narrow, so it needn't be nearer the real one than the gap without.", "r²SCAN+U can choose the wrong magnetic order, or give one to a crystal that really has none."], "caution": "The crystal's structure or ground state is in some doubt; see the notes after the results.", "structure": {"cell": {"a": 7.696, "b": 8.604, "c": 13.162, "beta": 121.76}, "sites": [["K", "2a", 0, 0, 0], ["Tl", "4e", 0.2004, 0.0867, 0.7355], ["Pu", "2d", 0.5, 0, 0.5], ["Br", "4e", 0.1407, 0.1679, 0.4518], ["Br", "4e", 0.262, 0.7149, 0.4216], ["Br", "4e", 0.4062, 0.0614, 0.2613]], "relaxed_in": "r²SCAN+U (U = 1 eV on Pu)", "starting_structure": "a calculated one from the Alexandria database"}, "values": {"mean_charges_e": {"K": 0.85, "Tl": 0.72, "Pu": 1.95, "Br": -0.71}, "mean_basin_volumes_Å3": {"K": 22.2, "Tl": 34.1, "Pu": 21.4, "Br": 42.3}}, "ground_state": {"method": "r²SCAN+U", "program": "our DFT code", "energy_above_hull_meV_per_atom": 18, "magnetic_order": "ferromagnetic", "kind_of_order_is_decided_in_this_method": false}, "notes_on_the_results": {"notes": ["The remaining notes are on the crystal's structure and ground state.", "The ground state's moments on plutonium are the spins alone, without the orbital moments that spin–orbit coupling brings. The real moments on plutonium, and their order, may be quite different, or they may vanish.", "The magnetic order is undecided, since the lowest states are too close to rank with confidence. The spins lie 7.7 Å or more apart and hardly couple, so they would be paramagnetic at all but the lowest temperatures."]}, "run_times": {"this_property": ["Our DFT code, r²SCAN+U single point with Bader charges (20 atoms, 60 k-points, spin-polarised): 72 s on 16 vCPUs (Intel Xeon)."]}}